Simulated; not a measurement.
{"formula": "LaW8O24", "space_group": "I4/mmm", "property": "electric field gradients and quadrupole couplings", "method": {"name": "r²SCAN+U (U = 3 eV on W)", "program": "dft", "known_error": "In our tests on 74 crystals, none a known magnet or with a U, 83 quadrupole couplings lay typically 10% from the measured ones, but small ones can be far off, and in four salts with nearly degenerate d orbitals Fe's Mössbauer splittings were mostly 1.6 to 3 times too large."}, "notes": ["The gradients are for atoms at rest. Vzz is the tensor's principal value of largest size. A coupling is the size of eQVzz/h, for the isotope's tabulated quadrupole moment Q (Stone, IAEA, INDC(NDS)-0833, 2021). A site's number counts its element's sites in the structure's order.", "Spin–orbit coupling is left out, which can move the gradients at and beside W. In our tests it moved some heavy elements' by next to nothing, and Bi's in Bi₂Se₃ by over half.", "We haven't compared a gradient at W with measurement, so the known error doesn't cover it.", "The gradients are those of the magnetic state, whose order, uneven filling of the orbitals or slight distortion can give a site a gradient or an asymmetry that the structure's symmetry forbids. Where it makes a site's atoms differ, the largest is given. An NQR line leaves out the hyperfine field of that order, which would split it.", "The remaining notes are on the crystal's structure and ground state.", "r²SCAN+U can choose the wrong magnetic order, or give one to a crystal that really has none."], "caution": "Some of these results are doubtful; see the notes after them.", "structure": {"cell": {"a": 7.653, "c": 15.305}, "sites": [["La", "2a", 0, 0, 0], ["W", "16m", 0.2464, 0.2464, 0.3732], ["O", "8f", 0.25, 0.25, 0.25], ["O", "8h", 0.2433, 0.2433, 0], ["O", "16n", 0, 0.2445, 0.1225], ["O", "16n", 0, 0.2493, 0.375]], "relaxed_in": "r²SCAN+U (U = 3 eV on W)", "starting_structure": "a guess, made by putting other elements into another crystal's structure, and relaxing or resizing it with learned potentials"}, "values": {"sites": {"La": {"Vzz_1e21_V_per_m2": 0.78, "asymmetry": 0.0, "Vzz_axis": "along c", "isotope": "139La", "quadrupole_coupling_size_MHz": 3.88, "highest_NQR_line_MHz": 0.832}, "W": {"Vzz_1e21_V_per_m2": -3.62, "asymmetry": 0.2}, "O1": {"Vzz_1e21_V_per_m2": 3.15, "asymmetry": 0.22, "isotope": "17O", "quadrupole_coupling_size_MHz": 1.95, "highest_NQR_line_MHz": 0.58}, "O2": {"Vzz_1e21_V_per_m2": 3.88, "asymmetry": 0.73, "isotope": "17O", "quadrupole_coupling_size_MHz": 2.4, "highest_NQR_line_MHz": 0.664}, "O3": {"Vzz_1e21_V_per_m2": 3.8, "asymmetry": 0.76, "isotope": "17O", "quadrupole_coupling_size_MHz": 2.35, "highest_NQR_line_MHz": 0.647}, "O4": {"Vzz_1e21_V_per_m2": 3.1, "asymmetry": 0.2, "isotope": "17O", "quadrupole_coupling_size_MHz": 1.92, "highest_NQR_line_MHz": 0.57}}}, "ground_state": {"method": "r²SCAN+U", "program": "dft", "energy_above_hull_meV_per_atom": 10, "magnetic_order": "antiferromagnetic", "kind_of_order_is_decided_in_this_method": false}, "notes_on_the_results": {"notes": ["At La, a coarser mesh of k-points changes the gradient by 5%.", "At W, O1, O2, O3 and O4, a coarser mesh of k-points may change the gradient by up to a quarter, or by 0.04 × 10²¹ V/m² where it is small.", "The remaining notes are on the crystal's structure and ground state.", "The crystal's relaxation began in space group I-4 with 33 atoms in the primitive cell, and ended within 0.03 Å of the higher symmetry of space group I4/mmm.", "The magnetic order is undecided, since the lowest states are too close to rank with confidence.", "The ground state's Fermi level lies about 0.8 eV above a gap of about 1.3 eV, with 6 electrons between them for every 66 atoms.", "The crystal comes out as a metal with its U, which suits insulators: a U favours moments, and an order of charges or orbitals that would open a gap can be missed."]}, "run_times": {"this_property": ["r²SCAN+U single point with electric field gradients, 2 runs (66 atoms, spin-polarised): 3.0 min (64 k-points) and 6.6 min (128 k-points) on 16 vCPUs."]}}